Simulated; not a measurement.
{"formula": "CuIn3P2Te2", "space_group": "P-4m2", "property": "point defect", "of": {"defect": "C on P's site"}, "method": {"name": "r²SCAN+rVV10 supercell at one k-point, searched from several starting structures in PBEsol, corrected for its size, and set against HSE06's band edges", "program": "VASP 6.6.1, with our DFT code for the band edges and the permittivity, and pydefect 0.10.1 for the correction", "known_error": "Twenty-four acceptors' levels were 0.26 eV from measured ones on average, and mostly too deep; formation energies were 0.5 eV off for Schottky and Frenkel pairs, nearly all in halides, and a like calculation of neutral oxygen vacancies was 0.8 eV off."}, "notes": ["Only the nearest neighbours are listed, so longer bonds may be left out.", "The remaining notes are on the crystal's structure and ground state.", "The ground state's two gaps alone don't show whether spin–orbit coupling has inverted the bands.", "r²SCAN+rVV10 puts Cu's and Ag's filled d levels too high, so such a compound's gap is typically 0.6 to 1.1 eV too narrow, and can close.", "With spin–orbit coupling a gap in r²SCAN+rVV10 is usually too narrow, unless the bands are inverted, so it needn't be nearer the real one than the gap without."], "caution": "Some of these results are doubtful; see the notes after them.", "structure": {"cell": {"a": 4.262, "c": 12.137}, "sites": [["Cu", "1a", 0, 0, 0], ["In", "1d", 0, 0, 0.5], ["In", "2f", 0.5, 0.5, 0.2639], ["P", "2g", 0, 0.5, 0.3817], ["Te", "2g", 0, 0.5, 0.8845]], "relaxed_in": "r²SCAN+rVV10", "starting_structure": "a calculated one, made by putting other elements into a structure from the Materials Project or the Crystallography Open Database and relaxing it with the learned potential PET-OMat"}, "values": {"host_band_gap_eV": 0.8, "stable_charges": [0, -1], "transition_levels": [{"charges": "0/-1", "above_valence_band_eV": 0.04, "below_conduction_band_eV": 0.76, "kind": "shallow acceptor"}], "formation_energy_with_fermi_level_at_valence_band_top_eV": {"0": 3.03, "-1": 3.08}, "formation_energy_with_fermi_level_in_mid_gap_eV": 2.67, "growth_for_these_energies": {"favours_the_defect": "most", "chemical_potentials_from_elements_at_0_K_eV": {"C": 0.0, "P": -0.22}, "in_equilibrium_with": ["the phases into which the crystal would decompose, in its place", "elemental C", "solid Cu₂P from Alexandria", "solid InP from the Materials Project", "solid InTe (structure by analogy)", "solid CuIn₅Te₈ from the Materials Project"]}}, "ground_state": {"method": "r²SCAN+rVV10", "program": "our DFT code", "energy_above_hull_meV_per_atom": 12, "magnetic_order": "none"}, "notes_on_the_results": {"notes": ["Charges from +1 to −1 were calculated, in a supercell of 48 atoms whose images lie 9.5 Å apart. There, at one mean-value k-point, away from Γ, VASP relaxed ten defect structures with PBEsol, and then, with r²SCAN+rVV10, the best at each charge that the defect held. A relaxation stops, often at its first step in the second functional, once it is predicted to gain under 4 meV more in the first or 8 meV in the second, and that gain is counted. One that runs out of steps may have up to 50 meV left. The size correction (after Kumagai and Oba) uses a static permittivity of 12.0 to 12.2 by axis, from our DFT code's perturbation theory with r²SCAN. That functional gives this crystal a direct gap of only 0.32 eV, so the permittivity is a rough one, from a coarse k-mesh that avoids the points of high symmetry.", "Aligned by the mean electrostatic potential, HSE06's valence-band top lies 0.39 eV below r²SCAN+rVV10's, and its conduction-band bottom 0.11 eV above r²SCAN+rVV10's, whose gap is 0.31 eV with the supercell's settings. These values leave out spin–orbit coupling, which narrows the ground state's gap by 0.12 eV. Unless it is said below, a deep level stays put while those edges move, so its depth changes by that edge's shift.", "The level (0/−1) is shallow: no deeper state of its hole was found by a search that began in PBEsol, and a hydrogen-like model with a calculated band mass of 0.46 free-electron masses binds it by roughly 0.043 eV.", "At a charge of −1, it has 4 In at 2.23 Å, where P had 4 In at 2.57 Å.", "These energies put the crystal 12 meV per atom above its competing phases of other formulas, which is within the functional's error, so it is taken as level with them, which narrows the chemical potentials' range or fixes them.", "With the Fermi level at the valence-band top, the formation energy is 5.84 eV at a charge of +1. By these runs that charge is never stable, and in a larger cell the defect may not keep it."]}, "run_times": {"this_property": ["Our DFT code, r²SCAN single point, 2 runs (8 atoms): 10 s (50 k-points) and 14 s (243 k-points) on 4 vCPUs (AMD EPYC).", "Our DFT code, r²SCAN single point with band energies, 4 runs (8 atoms): from 10 s (147 k-points, bands at 4 k-points) to 25 s (100 k-points, bands at 78 k-points) on 4 vCPUs (AMD EPYC), summing to 58 s.", "Our DFT code, HSE06 single point with band energies (8 atoms, 147 k-points, bands at 3 k-points): 2.2 min on 16 vCPUs (AMD EPYC).", "Our DFT code, HSE06 single point (8 atoms, 147 k-points): 69 s on 16 vCPUs (AMD EPYC).", "Our DFT code, r²SCAN DFPT permittivity and Born charges with their ground state (8 atoms, 36 k-points): 4.1 min on 4 vCPUs (AMD EPYC).", "Our DFT code, r²SCAN DFPT Γ-point phonons with their ground state (8 atoms, 36 k-points): 12 min on 4 vCPUs (AMD EPYC).", "pydefect, finite-size charge corrections, 9 runs: 2 to 3 s each on 4 vCPUs (AMD EPYC), summing to 24 s.", "Its runs, timed or not, include those on the perfect crystal, and any on an element, but not those behind its hull of competing phases."]}}